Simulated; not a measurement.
{"formula": "NbGe", "space_group": "P2_13", "property": "optical response and colour of a metal", "method": {"name": "r²SCAN", "program": "dft", "known_error": "In our tests on 21 metals, its reflectance near 633 nm missed the measured one by 4 percentage points in the median, but by 19 to 28 in copper, TiN and AuAl₂, and in an earlier test by 38 in VN."}, "notes": ["The spectrum is that of independent particles, without local fields or spin–orbit coupling. The free electrons' damping isn't calculated, but taken as 0.1 eV. The transitions between bands are smeared by 0.1 eV, and their lifetimes, which would smooth peaks and dips, are left out.", "A reflectance is a flat surface's at normal incidence, and the colour is that of its mirror reflection in daylight. They and ε are means over polarisations. The film is free-standing and has that mean ε, and the sunlight is AM1.5G. The sphere is far smaller than the wavelength, and a value for a range is a mean over photon energy. The dip is the lowest clear local minimum from 390 to 750 nm, and its place is only rough.", "The lowest plasmon is taken as the first energy at which ε₁ rises through zero with an ε₂ under 2, or under 5 if that zero is sharp. The strongest peak of energy loss can lie far higher. Over 8 eV ε₁ often grazes zero, so the plasmon can be many eV wide, and another zero could have counted. Its energy hasn't been tested against measurement."], "structure": {"cell": {"a": 5.136}, "sites": [["Nb", "4a", 0.111, 0.111, 0.111], ["Ge", "4a", 0.4033, 0.4033, 0.4033]], "relaxed_in": "r²SCAN", "starting_structure": "a calculated one from the Alexandria database"}, "values": {"unscreened_plasma_energy_of_free_electrons_eV": 3.93, "lowest_plasmon_eV": 19.69, "interband_onset_eV": null, "reflectance_percent": {"450 nm": 46, "550 nm": 48, "633 nm": 53, "650 nm": 53}, "permittivity_at_633_nm": {"ε1": 4.2, "ε2": 22}, "dip_in_reflectance": {"wavelength_nm": 420, "reflectance_percent": 43}, "interband_ε2": {"0.5 eV": 58, "0.75 eV": 33, "1 eV": 28, "1.25 eV": 26, "1.5 eV": 23, "2 eV": 22, "3 eV": 14, "5 eV": 12}, "colour_CIELAB": {"L*": 75, "a*": 3, "b*": 4, "C*": 5}, "sunlight_absorbed_by_an_opaque_piece_percent": 47, "daylight_through_a_10_nm_film_percent": 24, "absorption_of_a_small_sphere_in_water_um2_per_um3": {"400 to 700 nm": 12, "700 to 1350 nm": 5.0}, "mean_interband_ε2_from_800_to_2500_nm": 31}, "ground_state": {"method": "r²SCAN", "program": "dft", "energy_above_hull_meV_per_atom": 69, "magnetic_order": "none"}, "notes_on_the_results": {"notes": ["The mean ε₁ first rises through zero at 0.89 eV, but with an ε₂ of 31 that is too damped to count as a plasmon. The lowest zero that is sharp, or has little loss, is the plasmon at 19.69 eV.", "Up to 8 eV, the mean ε₂ of the transitions between bands has local peaks of 58 at 0.5 eV, 20 at 3.4 eV and 16 at 5.9 eV. It is already over 1 at 0.3 eV, the lowest energy that is looked at, so no onset is given. A clear window, in which it stays under 1 just above the plasmon, is looked for only where the plasmon lies under 5 eV.", "The absorption of a small sphere of it in water has no strong, clear peak between 0.5 and 5 eV, but rises to 39 μm² per μm³ by 5 eV. The sphere's plasmon needs ε₁ near −3.5 and a small ε₂."]}, "run_times": {"this_property": ["r²SCAN single point with independent-particle optics (8 atoms, 432 k-points, 61 empty bands): 4.3 min on 4 vCPUs (AMD EPYC)."]}}